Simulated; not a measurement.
{"formula": "C5H9CdClN2S3", "space_group": "P-1", "property": "surface energy and band edges", "of": {"face": "(0 1 0)", "termination": "S, with C at 1.19 Å, H at 1.43 Å, H at 1.74 Å and H at 1.95 Å beneath it as cut"}, "method": {"name": "r²SCAN+rVV10 on a slab, with HSE06 for the band edges that are marked so", "program": "dft", "known_error": "In our tests on ten faces, ionisation energies were on average 0.4 eV off in HSE06 and 0.8 in r²SCAN, and up to 1.1 and 1.7 too low (MgO), and seven faces' affinities 0.3 and 0.4 eV off on average, and up to 0.9 and 1.2; the surface energy is untested."}, "notes": ["The band edges are the crystal's own, and leave out the face's states in the gap.", "Layers, chains or molecules can stay where the learned potential left them, with forces under the limit, so the outer atoms' moves are unsure.", "The cut isn't flat, but goes round some atoms.", "The cut breaks 2.9 Cd–S (2.76 Å) bonds per nm², for the two new faces together.", "The slab is bare and stoichiometric. A learned potential (PET-OMat) chose its cut and starting positions, from which r²SCAN+rVV10 relaxed it, with its middle held. A reconstruction may have been missed.", "The remaining notes are on the crystal's structure and ground state.", "The gap in r²SCAN+rVV10 is typically 20 to 30% too narrow, by our tests."], "values": {"surface_energy_J_per_m2": 0.21, "ionisation_energy_eV": 6.88, "electron_affinity_eV": 2.72, "ionisation_energy_hse06_eV": 7.33, "electron_affinity_hse06_eV": 2.42, "gap_at_face_eV": 3.49, "filled_surface_states_above_valence_top_eV": 0.67, "tensile_surface_stress_averaged_over_directions_N_per_m": 0.1, "outer_atoms_move_out_from_slab_middle_A": {"S": -0.26}}, "structure": {"cell": {"a": 7.897, "b": 8.653, "c": 8.982, "alpha": 107.05, "beta": 106.66, "gamma": 95.46}, "sites": [["N", "2i", 0.0865, 0.4947, 0.3494], ["N", "2i", 0.301, 0.8607, 0.3948], ["H", "2i", 0.0351, 0.7001, 0.0993], ["H", "2i", 0.0066, 0.2213, 0.5969], ["H", "2i", 0.0672, 0.1268, 0.9191], ["H", "2i", 0.1215, 0.062, 0.6414], ["H", "2i", 0.1521, 0.3244, 0.0806], ["H", "2i", 0.2237, 0.2134, 0.5746], ["H", "2i", 0.3792, 0.1011, 0.9008], ["H", "2i", 0.5017, 0.2989, 0.0459], ["H", "2i", 0.5108, 0.2378, 0.8404], ["Cd", "2i", 0.3543, 0.6693, 0.522], ["C", "2i", 0.0253, 0.6223, 0.6885], ["C", "2i", 0.0902, 0.2602, 0.9484], ["C", "2i", 0.1366, 0.1891, 0.6431], ["C", "2i", 0.3179, 0.9674, 0.3412], ["C", "2i", 0.4278, 0.2289, 0.9169], ["S", "2i", 0.1835, 0.7846, 0.7473], ["S", "2i", 0.2406, 0.323, 0.8517], ["S", "2i", 0.3327, 0.1139, 0.263], ["Cl", "2i", 0.4953, 0.4811, 0.6899]], "relaxed_in": "r²SCAN+rVV10", "starting_structure": "a measured one from the Crystallography Open Database", "slab": {"atoms": 126, "thickness_A": 24.3, "surface_cell": {"a": 7.9, "b": 8.98, "gamma": 73.3}}}, "ground_state": {"method": "r²SCAN+rVV10", "program": "dft", "energy_above_hull_meV_per_atom": 226, "magnetic_order": "none"}, "notes_on_the_results": {"notes": ["The remaining notes are on the crystal's structure and ground state.", "Its volume ends 6% smaller than in the measured structure from which it began. The calculation leaves out thermal and zero-point expansion."]}, "run_times": {"this_property": ["The learned potential PET-OMat, first guess at the structure, which DFT may not use (42 atoms): 14 s on 4 vCPUs (AMD EPYC).", "The learned potential PET-OMat, screening and relaxations of candidate slabs, 3 runs (at most 128 atoms): from 2.7 min (1 face) to 19 min (13 faces) on 16 vCPUs, summing to 25 min.", "r²SCAN+rVV10 relaxation in a fixed cell, 7 runs (cell with vacuum): from 47 s (84 atoms, 6 k-points, 7 steps) to 3.4 min (126 atoms, 6 k-points, 14 steps) on 16 vCPUs (Intel Xeon), summing to 12 min.", "r²SCAN+rVV10 single point, 13 runs: from 8 s (42 atoms, 20 k-points) to 73 s (210 atoms, 4 k-points, cell with vacuum) on 16 vCPUs (Intel Xeon), summing to 5.9 min.", "r²SCAN+rVV10 single point with band energies, 4 runs: from 8 s (42 atoms, 18 k-points, bands at 1 k-point) to 2.2 min (210 atoms, 4 k-points, bands at 14 k-points, cell with vacuum) on 16 vCPUs (Intel Xeon), summing to 5.5 min.", "HSE06 single point (42 atoms, 18 k-points): 22 s on 32 vCPUs (Intel Xeon).", "HSE06 single point, 3 runs (4 k-points, cell with vacuum): from 77 s (84 atoms) to 3.3 min (126 atoms) on 16 vCPUs (Intel Xeon), summing to 6.5 min.", "Together these used 15 vCPU-hours.", "These runs were for 4 cuts of its faces together."]}}